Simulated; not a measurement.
{"formula": "ZrNb2", "space_group": "I4/mmm", "property": "orbital make-up of the electronic states", "method": {"name": "r²SCAN, with Löwdin's projections of the states", "program": "our DFT code", "known_error": "In our tests on 61 crystals, our DFT code and VASP agreed within 0.05 eV on a centre and 1 point on a share nine times in ten, but another choice of orbitals often changes a share by 10 to 60% of itself, and typically moves a centre by 0.1 eV, or by 0.3 for an early metal's d and 0.7 for a metal's p."}, "notes": ["Our DFT code projects the states on free atoms' orbitals, made orthogonal by Löwdin's method, and our own script averages over energy, so counts and shares are approximate.", "A shell's centre is the mean energy of the middle 80% of its filled states, over all its element's atoms, and its marks are the means around their 10% and 90% points. Its count includes its share of the bonds, so a formally empty shell has one too.", "Energies are from the Fermi level, and states are counted down to −17 eV. A shell may have gaps between its marks, so its centre is a mean and needn't be a level. Weight in a distant band can pull a mark far out, and the centre too.", "Densities of states are of both spins, and are converged to about 5%, except beside narrow peaks and in dips. Those at the Fermi level are averaged over about 0.1 eV, so beside a steep edge they take in its tail.", "The rest of the states lies in shells that aren't named, such as most elements' outer s, or in no orbital, as between the atoms. Most metals' empty p shells aren't projected on, so their neighbours' counts and shares take in part of that weight."], "caution": "The crystal's structure or ground state is in some doubt; see the notes after the results.", "structure": {"cell": {"a": 3.382, "c": 10.35}, "sites": [["Zr", "2a", 0, 0, 0], ["Nb", "4e", 0, 0, 0.3176]], "relaxed_in": "r²SCAN", "starting_structure": "a calculated one, made by putting other elements into a structure from the Materials Project or the Crystallography Open Database and relaxing it with the learned potential PET-OMat"}, "values": {"filled_shells": {"Zr 4d": {"electrons_per_atom": 3.0, "centre_eV": -1.48, "lower_mark_eV": -3.0, "upper_mark_eV": -0.2}, "Nb 4d": {"electrons_per_atom": 4.3, "centre_eV": -1.55, "lower_mark_eV": -3.0, "upper_mark_eV": -0.3}}, "states_at_the_fermi_level_per_eV_per_atom": 1.36, "mean_states_per_eV_per_atom_in_ranges_from_the_fermi_level": {"−1.5 to 0 eV": 1.54, "−0.3 to 0 eV": 1.5, "0 to 0.3 eV": 1.18, "0 to 1.5 eV": 0.81}, "shares_at_the_fermi_level_percent": {"Nb 4d": 56, "Zr 4d": 30, "the rest": 13}, "states_at_the_fermi_level_per_eV_per_atom_of_its_element": {"Zr 4d": 1.24, "Nb 4d": 1.15}}, "ground_state": {"method": "r²SCAN", "program": "our DFT code", "energy_above_hull_meV_per_atom": 55, "magnetic_order": "none"}, "notes_on_the_results": {"notes": ["Within 1.5 eV of the Fermi level the density of states, per eV and atom and averaged over about 0.1 eV, is highest (2.06) at −1.25 eV. It stays above half of that from −1.53 to +0.53 eV, which reaches beyond those 1.5 eV. Within 1.5 eV of the Fermi level it is lowest (0.46) at +1.05 eV.", "The remaining notes are on the crystal's structure and ground state.", "Another structure of this formula, one built by analogy with a form of ZrV₂, in space group P6_3/mmc, lies 29 meV per atom below the crystal."]}, "run_times": {"this_property": ["Our DFT code, r²SCAN single point with density of states (3 atoms, 11×11×11 k-mesh, 20×20×20 k-mesh for the density of states): 26 s on 4 vCPUs (Intel Xeon)."]}}